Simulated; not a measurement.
{"formula": "K3Pm2DyS6", "space_group": "C2/m", "property": "electric field gradients and quadrupole couplings", "method": {"name": "r²SCAN+rVV10", "program": "our DFT code", "known_error": "In our tests on 74 crystals, 83 quadrupole couplings of various elements lay typically 10% from the measured ones, and within 25% four times in five, though small ones can be far off."}, "notes": ["The gradients are for atoms at rest. Vzz is the tensor's principal value of largest size. A coupling is the size of eQVzz/h, for the isotope's tabulated quadrupole moment Q (Stone, IAEA, INDC(NDS)-0833, 2021). A site's number counts its element's sites in the structure's order.", "Any hyperfine field from the 4f moments of Pm and Dy is left out.", "The remaining notes are on the crystal's structure and ground state.", "Pm and Dy are calculated as trivalent, with their 4f electrons held in the core, so those moments and levels are left out. Their PAW files are pslibrary's, regenerated with an added f projector that was set by agreement with VASP.", "The gap in r²SCAN+rVV10 is usually too narrow, but the 4f levels that are left out, above all Pr's and Tb's, can really lie inside a wide gap, and make the real one narrower still."], "structure": {"cell": {"a": 7.098, "b": 12.295, "c": 7.653, "beta": 108.02}, "sites": [["K", "2a", 0, 0, 0], ["K", "4g", 0, 0.3324, 0], ["Pm", "4h", 0, 0.1665, 0.5], ["Dy", "2d", 0, 0.5, 0.5], ["S", "4i", 0.2431, 0, 0.7078], ["S", "8j", 0.2324, 0.3368, 0.7077]], "relaxed_in": "r²SCAN+rVV10", "starting_structure": "a calculated one from the Alexandria database"}, "values": {"sites": {"K1": {"Vzz_1e21_V_per_m2": -1.64, "asymmetry": 0.1, "Vzz_axis": "at 44° to its shortest bond (to S)", "isotope": "39K", "quadrupole_coupling_size_MHz": 2.39, "highest_NQR_line_MHz": 1.2}, "K2": {"Vzz_1e21_V_per_m2": -1.59, "asymmetry": 0.02, "Vzz_axis": "at 43° to its shortest bond (to S)", "isotope": "39K", "quadrupole_coupling_size_MHz": 2.32, "highest_NQR_line_MHz": 1.16}, "Pm": {"Vzz_1e21_V_per_m2": null}, "Dy": {"Vzz_1e21_V_per_m2": null}, "S1": {"Vzz_1e21_V_per_m2": 0.38, "asymmetry": 0.09, "isotope": "33S", "quadrupole_coupling_size_MHz": 0.641, "highest_NQR_line_MHz": 0.321}, "S2": {"Vzz_1e21_V_per_m2": 0.37, "asymmetry": 0.13, "isotope": "33S", "quadrupole_coupling_size_MHz": 0.625, "highest_NQR_line_MHz": 0.313}}}, "ground_state": {"method": "r²SCAN+rVV10", "program": "our DFT code", "energy_above_hull_meV_per_atom": 2, "magnetic_order_without_4f_moments": "none"}, "notes_on_the_results": {"notes": ["In 10²¹ V/m², Vzz comes out as +4.54 (asymmetry 0.00) at Pm and +2.94 (asymmetry 0.00) at Dy. That isn't given as a value, since the 4f electrons are frozen as a round shell, which leaves out their own gradient."]}, "run_times": {"this_property": ["Our DFT code, r²SCAN+rVV10 single point with electric field gradients (12 atoms, 135 k-points): 9 s on 16 vCPUs (Intel Xeon)."]}}